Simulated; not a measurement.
{"conductor": "Ru (hcp)", "grain_boundary": "asymmetric 70° boundary (10 -6 -4 1)/(8 -6 -2 -9)", "series": ["Asymmetric high-angle grain boundaries in Ru (hcp)"], "method_of_the_energies": "Plane-wave PAW DFT in our DFT code, at 0 K, without vibrations or spin–orbit coupling. The periodic cell has 236 atoms, and two boundaries about 16 Å apart, which an inversion makes alike. r²SCAN relaxed its atoms (to 0.015 eV/Å, on a coarser mesh, and without the program's test for saddles) and its third vector. The energies are single points on a mesh of 20 k-points in the whole zone, in a single layer along the normal, with a Gaussian smearing of 0.15 eV extrapolated to none, and with the search for lower electronic states on. Those in PBEsol and RPBE are on r²SCAN's structures, scaled evenly to each method's own bulk volume. The plane waves fade out smoothly around 450 eV in r²SCAN, 450 eV in PBEsol and 450 eV in RPBE. The boundary's energy is the excess over the perfect crystal, strained as each grain is, on the same k-points in the plane, so that much of their error cancels.", "method_of_the_resistance": "Landauer transmission at zero bias between two semi-infinite perfect crystals, from plane-wave PAW DFT in our DFT code, in r²SCAN, PBEsol and LAK (the meta-GGA of Lebeda, Aschebrock and Kümmel), all on one structure. The junction's potential comes from a slab of 343 atoms, with about 15 Å or more of each crystal, k-points that span 38 Å or more, a Gaussian smearing of 0.1 eV and no search for lower electronic states. Each crystal's potential comes from a bulk run of its own. The plane waves fade out smoothly around 450 eV in r²SCAN, 360 eV in PBEsol and 570 eV in LAK. The conductance per area, G, is averaged over the electrons' energies at 300 K, with the atoms at rest, and is summed over 52 inequivalent k-points in r²SCAN, on a fixed mesh of 10×10. With G₁ and G₂ the perfect crystals' ballistic conductances, the specific resistance is 1/G − (1/G₁ + 1/G₂)/2, a formula that takes the arriving electrons' directions to be randomised. 1 fΩ m² is 10⁻¹⁵ Ω m². The junction is one boundary of the periodic cell, cut midway to the next on each side, and not relaxed again. The program's second, refined self-consistent run was left out.", "structure_found_by": "Learned potentials only proposed the structures. 2 independent searches, and one more from their best, made 2,267 trials on the learned NEP89 and PET-MAD-XS, many with annealing, that varied the grains' slide and the boundary's number of atoms. The learned PET-MAD ranked the best. r²SCAN relaxed 5 candidates, and this is the lowest that ended soundly, as the relaxation's mesh ranked them. No larger repeat was tried, and the search kept the boundary to a layer about 10 Å thick.", "tests": "These tests began from our usual meshes, which have a single layer of k-points along the normal. We tested one randomly drawn high-angle boundary in each of nine conductors, in r²SCAN. Grains about 1.7 times as thick changed the energy by at most 3%. Outside MoSi2, they changed the resistance by 4% in Cu and by under 2% in the rest. In six, 18 Å of each crystal in place of 11, and a finer sum over k-points, each changed the resistance by under 1%. MoSi2's changed by 7% with a longer slab and by 2% with a finer sum. Searches twice as long, from other seeds, changed the energy by at most 1.9% for eight boundaries in elemental metals and eight in compounds, but two of their resistances by 5 and 9%. For one boundary each in CoAl, RhAl, IrAl, NiSi and NiSi2, 22 Å of each crystal in place of 15 changed the resistance by at most 0.4%, though a crystal's potential had strayed by up to 0.5 eV. On 15 ordered grain boundaries in 11 conductors, 25 Å of each crystal in the slab changed the resistance by at most 0.5%. As a second code, SIESTA with TBtrans repeated 21 of our smaller general boundaries and faults in PBEsol, on the same structures and by the same formula. Of those, 9 had guests, and all were drawn at random. Our DFT code's whole resistance differed from SIESTA's by a median 0.9%, and by at most 19%.", "lab_check": "This method missed its lab check. As a share of what measured polycrystals show for each boundary crossed, which is itself uncertain by up to twofold, the median resistance of three to five clean general boundaries was about 110% in Al, 30% in Cu and 30% in Ni. Against less certain measurements it was about 110% in Ag, 50% in Au and 90% in Mo. In Zn the search gave too few boundaries to compare. Earlier studies by this method missed too, as real boundaries in bulk metals resisted more than the calculated ones. These energies haven't been compared with measurements.", "geometry": {"chosen": "At random, from the boundaries with unlike planes on the two sides that fit a small periodic cell, are turned by over 15° and lie over 10° from a symmetric one. It stands for a general boundary, but isn't a draw from a real film's.", "lower grain": {"plane": "(10 -6 -4 1)", "along_x": "[0 -1 1 -2]"}, "upper grain": {"plane": "(8 -6 -2 -9)", "along_x": "[-2 -5 7 0]"}, "disorientation_deg": 70, "that_smallest_equivalent_rotation's_axis_from_the_boundary's_normal_deg": 36, "largest_strain_of_either_grain_in_the_plane_percent": 0.14, "r²SCAN_lattice_constants_A": [2.704, 2.704, 4.262]}, "energy_J_m2": {"r²SCAN": 2.21, "PBEsol": 2.35, "RPBE": 2.02}, "resistance": {"r²SCAN": {"specific_resistance_fOhm_m2": 0.76, "conductance_per_fOhm_m2": 0.7176, "perfect_crystal's_ballistic_conductance_per_fOhm_m2": {"lower grain": 1.48, "upper grain": 1.69}, "percent_of_channels_reflected": {"lower grain": 51.6, "upper grain": 57.4}, "percent_that_must_reflect_for_want_of_a_channel_at_the_same_wavevector_of_this_cell": {"lower grain": 0.0, "upper grain": 12.0}, "change_in_the_resistance_on_every_other_k_point_percent": 0.3}, "PBEsol": {"specific_resistance_fOhm_m2": 0.763, "conductance_per_fOhm_m2": 0.7146, "perfect_crystal's_ballistic_conductance_per_fOhm_m2": {"lower grain": 1.48, "upper grain": 1.68}, "percent_of_channels_reflected": {"lower grain": 51.6, "upper grain": 57.4}, "percent_that_must_reflect_for_want_of_a_channel_at_the_same_wavevector_of_this_cell": {"lower grain": 0.0, "upper grain": 13.0}, "change_in_the_resistance_on_every_other_k_point_percent": 0.0}, "LAK": {"specific_resistance_fOhm_m2": 0.765, "conductance_per_fOhm_m2": 0.7152, "perfect_crystal's_ballistic_conductance_per_fOhm_m2": {"lower grain": 1.48, "upper grain": 1.69}, "percent_of_channels_reflected": {"lower grain": 51.8, "upper grain": 57.6}, "percent_that_must_reflect_for_want_of_a_channel_at_the_same_wavevector_of_this_cell": {"lower grain": 0.0, "upper grain": 12.0}, "change_in_the_resistance_on_every_other_k_point_percent": 0.4}}, "its_range_across_methods_as_percent_of_their_mean": 0.7, "resistivity_that_one_such_boundary_across_a_line_every_10_nm_would_add_uOhm_cm": {"r²SCAN": 7.6, "PBEsol": 7.63, "LAK": 7.65}, "resistance_over_that_of_a_wall_that_scatters_every_electron_at_random": {"r²SCAN": 1.2, "PBEsol": 1.2, "LAK": 1.2}, "copper_by_the_same_methods": {"of": "the mean of six asymmetric high-angle grain boundaries", "specific_resistance_fOhm_m2": {"r²SCAN": 0.185, "PBEsol": 0.184, "LAK": 0.19}, "this_one's_over_that": {"r²SCAN": 4.1, "PBEsol": 4.1, "LAK": 4.0}}, "another_form_of_this_boundary": {"about": "In r²SCAN, the next form, as the relaxation's mesh ranked them.", "energy_J_m2": 2.29, "specific_resistance_fOhm_m2": 0.734}, "the_boundary": {"about": "In r²SCAN, against the perfect crystal with as many atoms. An atom is disturbed if its dozen or so nearest neighbours lie, as a root mean square, over 0.26 Å from their places on either side.", "repeat's_area_A2": 100.7, "excess_volume_A3_per_A2": 0.29, "disturbed_atoms_per_nm2": 38.7, "thickness_of_their_layer_A": 6.9, "change_in_pairs_within_3.24_A_per_nm2": {"Ru–Ru": -16.9}, "shortest_distances_A": {"Ru–Ru": {"here": 2.39, "in_the_bulk": 2.64}}, "roomiest_hole's_distance_to_its_atoms_A": {"here": 2.11, "in_the_bulk": 1.89}}, "structure": {"repeat_in_the_plane_A": [[9.7382, 0.0, 0.0], [4.1066, 10.3436, 0.0]], "lower_crystal": {"fills_the_heights_below_A": -0.134, "vectors_A": [[-9.7382, 0.0, 0.0], [-4.1066, -10.3436, 0.0], [-3.7427, -2.0334, 0.2681]], "atoms_A": [["Ru", 5.054, 1.687, -1.586], ["Ru", 3.558, 0.169, -0.022]]}, "atoms_between_A": [["Ru", 3.566, 0.166, -0.027], ["Ru", 10.279, 10.177, 0.027], ["Ru", 3.91, 8.487, 0.29], ["Ru", 6.545, 8.134, 0.322], ["Ru", 9.913, 6.444, 0.541], ["Ru", 2.799, 6.115, 0.569], ["Ru", 6.177, 4.415, 0.778], ["Ru", 8.797, 4.07, 0.798], ["Ru", 2.449, 2.377, 1.019], ["Ru", 5.062, 2.043, 1.08], ["Ru", 8.416, 0.346, 1.312], ["Ru", 1.318, 0.011, 1.343], ["Ru", 8.787, 8.667, 1.613], ["Ru", 11.403, 8.319, 1.674], ["Ru", 5.03, 6.625, 1.887], ["Ru", 7.657, 6.282, 1.924], ["Ru", 11.056, 4.585, 2.091], ["Ru", 3.935, 4.25, 2.137], ["Ru", 9.941, 2.193, 2.388], ["Ru", 7.308, 2.55, 2.404], ["Ru", 3.552, 0.506, 2.662], ["Ru", 6.166, 0.195, 2.702], ["Ru", 3.913, 8.855, 2.923], ["Ru", 6.505, 8.493, 2.983], ["Ru", 9.934, 6.801, 3.241], ["Ru", 2.795, 6.493, 3.276], ["Ru", 8.822, 4.406, 3.434], ["Ru", 6.181, 4.759, 3.484], ["Ru", 2.45, 2.701, 3.715], ["Ru", 5.058, 2.386, 3.74], ["Ru", 8.393, 0.7, 3.944], ["Ru", 1.335, 0.347, 4.005], ["Ru", 8.846, 9.001, 4.228], ["Ru", 11.421, 8.709, 4.413], ["Ru", 7.619, 6.653, 4.538], ["Ru", 5.021, 7.044, 4.637], ["Ru", 3.937, 4.628, 4.747], ["Ru", 11.018, 4.89, 4.75], ["Ru", 9.966, 2.522, 4.975], ["Ru", 7.295, 2.912, 5.072], ["Ru", 3.576, 0.814, 5.367], ["Ru", 6.172, 0.505, 5.489], ["Ru", 8.769, 4.874, 5.96], ["Ru", 9.737, 7.275, 5.989], ["Ru", 6.96, 8.707, 5.991], ["Ru", 12.258, 6.794, 5.995], ["Ru", 6.143, 5.237, 6.224], ["Ru", 5.003, 2.848, 6.252], ["Ru", 8.632, 0.201, 6.426], ["Ru", 2.348, 2.886, 6.492], ["Ru", 1.366, 0.337, 6.589], ["Ru", 4.394, 8.42, 6.679], ["Ru", 3.672, 4.982, 7.168], ["Ru", 9.493, 2.487, 7.34], ["Ru", 11.329, 8.771, 7.374], ["Ru", 10.788, 4.957, 7.438], ["Ru", 6.969, 1.919, 7.662], ["Ru", 7.723, 6.891, 7.797], ["Ru", 8.861, 9.289, 8.001], ["Ru", 7.953, 4.33, 8.141], ["Ru", 4.217, 1.55, 8.153], ["Ru", 5.144, 6.589, 8.464], ["Ru", 6.211, 8.965, 8.529], ["Ru", 5.489, 3.938, 8.578], ["Ru", 1.655, 1.347, 8.783], ["Ru", 12.171, 6.321, 9.0], ["Ru", 2.763, 3.622, 9.065], ["Ru", 8.803, 0.902, 9.23], ["Ru", 3.58, 8.626, 9.243], ["Ru", 9.54, 5.896, 9.521], ["Ru", 9.951, 3.287, 9.669], ["Ru", 6.159, 0.504, 9.702], ["Ru", 10.677, 8.301, 9.794], ["Ru", 6.911, 5.537, 10.094], ["Ru", 7.299, 2.832, 10.155], ["Ru", 8.048, 7.903, 10.267], ["Ru", 3.555, 0.115, 10.27], ["Ru", 4.305, 5.167, 10.573], ["Ru", 4.676, 2.491, 10.644], ["Ru", 5.053, 10.137, 10.809], ["Ru", 5.432, 7.551, 10.878], ["Ru", 11.446, 4.814, 11.145], ["Ru", 2.079, 2.152, 11.23], ["Ru", 12.157, 9.761, 11.371], ["Ru", 12.553, 7.18, 11.429], ["Ru", 8.805, 4.428, 11.672], ["Ru", 9.184, 1.778, 11.718], ["Ru", 9.526, 9.398, 11.903], ["Ru", 9.923, 6.804, 11.956], ["Ru", 6.18, 4.044, 12.206], ["Ru", 6.545, 1.408, 12.234], ["Ru", 6.927, 9.036, 12.434], ["Ru", 7.307, 6.436, 12.5], ["Ru", 3.569, 3.68, 12.734], ["Ru", 3.94, 1.055, 12.777], ["Ru", 4.302, 8.676, 12.993], ["Ru", 4.684, 6.065, 13.026], ["Ru", 10.672, 3.313, 13.271], ["Ru", 1.314, 0.689, 13.311], ["Ru", 11.419, 8.306, 13.527], ["Ru", 11.798, 5.69, 13.576], ["Ru", 8.049, 2.934, 13.796], ["Ru", 8.431, 0.315, 13.846], ["Ru", 8.8, 7.935, 14.063], ["Ru", 9.176, 5.324, 14.111], ["Ru", 5.433, 2.572, 14.338], ["Ru", 9.916, 10.296, 14.378], ["Ru", 6.175, 7.569, 14.599], ["Ru", 6.554, 4.954, 14.644], ["Ru", 2.813, 2.205, 14.872], ["Ru", 7.294, 9.925, 14.912], ["Ru", 3.557, 7.194, 15.133], ["Ru", 3.934, 4.581, 15.181], ["Ru", 9.926, 1.835, 15.408], ["Ru", 4.672, 9.567, 15.454], ["Ru", 10.67, 6.829, 15.672], ["Ru", 11.048, 4.213, 15.715], ["Ru", 7.306, 1.469, 15.948], ["Ru", 11.79, 9.194, 15.99]], "upper_crystal": {"fills_the_heights_above_A": 16.096, "vectors_A": [[-9.7382, 0.0, 0.0], [-4.1066, -10.3436, 0.0], [0.7426, 4.988, 0.2679]], "atoms_A": [["Ru", 8.049, 6.458, 16.208], ["Ru", 8.427, 3.841, 16.253]]}}, "run_times": ["r²SCAN relaxation of the bulk, in our DFT code (2 atoms): 11 s on 16 vCPUs (AMD EPYC).", "r²SCAN relaxation of the two strained crystals, in our DFT code (2 atoms): 88 s on 16 vCPUs (AMD EPYC).", "search for the boundary's low forms, on the learned potentials NEP89, PET-MAD-XS and PET-MAD, 3 runs: 1,867 to 1,951 s each on 32 vCPUs (AMD EPYC, Intel Xeon).", "r²SCAN relaxation of a form of the boundary, in our DFT code, 5 runs (222 to 238 atoms): 17 to 26 s each on one H200.", "r²SCAN single points of the grains' perfect crystals, in our DFT code, 2 runs (2 atoms): 9 to 11 s each on one H200.", "r²SCAN single point of the bicrystal, in our DFT code, 2 runs (236 to 238 atoms): 78 s each on one H200.", "PBEsol relaxation of the bulk, in our DFT code (2 atoms): 8 s on 16 vCPUs (AMD EPYC).", "PBEsol single point of the bicrystal, in our DFT code (236 atoms): 52 s on one H200.", "PBEsol single points of the grains' perfect crystals, in our DFT code (2 atoms): 14 s on one H200.", "RPBE relaxation of the bulk, in our DFT code (2 atoms): 9 s on 16 vCPUs (AMD EPYC).", "RPBE single point of the bicrystal, in our DFT code (236 atoms): 42 s on one H200.", "RPBE single points of the grains' perfect crystals, in our DFT code (2 atoms): 12 s on one H200.", "r²SCAN transmission in our DFT code, 2 runs (343 atoms): 266 to 271 s each on one H200.", "PBEsol transmission in our DFT code (343 atoms): 228 s on one H200.", "LAK transmission in our DFT code (343 atoms): 327 s on one H200."]}